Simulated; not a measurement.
{"formula": "K8Au2O3", "space_group": "C2/m", "property": "Bader charges", "method": {"name": "r²SCAN+rVV10, with Bader's analysis of the density", "program": "our DFT code", "known_error": "In our tests on over 100 crystals, our DFT code's and VASP's mean charges of an element differed by 0.01 e in the median, and by about 0.3 e at most, in perchlorates, where our DFT code's match a calculation with all the electrons."}, "notes": ["A Bader charge is not an oxidation state: in a salt it's usually smaller, and in an alloy it also counts how the atoms share the space.", "Our own script averages the atoms' charges, and gives any maximum of the density on a bond between two like atoms of a non-metal or metalloid to those atoms.", "The values leave out spin–orbit coupling.", "The remaining notes are on the crystal's structure and ground state.", "In our tests on compounds of Rh, Ir, Pd, Pt or Au with oxygen or a halogen, the gap in r²SCAN+rVV10 was typically 30 to 50% narrower than HSE06's, which may itself be too wide."], "values": {"mean_charges_e": {"K": 0.77, "Au": -0.85, "O": -1.48}, "mean_basin_volumes_Å3": {"K": 23.7, "Au": 56.6, "O": 23.6}}, "structure": {"cell": {"a": 15.382, "b": 8.084, "c": 6.9, "beta": 109.56}, "sites": [["K", "4i", 0.0879, 0, 0.3986], ["K", "4i", 0.3923, 0, 0.5059], ["K", "8j", 0.0929, 0.2161, 0.8832], ["Au", "4i", 0.2732, 0, 0.8322], ["O", "2a", 0, 0, 0], ["O", "4h", 0, 0.2579, 0.5]], "relaxed_in": "r²SCAN+rVV10", "starting_structure": "a calculated one from the Alexandria database"}, "ground_state": {"method": "r²SCAN+rVV10", "program": "our DFT code", "energy_above_hull_meV_per_atom": 83, "magnetic_order": "none"}, "notes_on_the_results": {"notes": ["The basins leave out 8% of the cell, where the density is under 0.001 electrons per bohr³."]}, "run_times": {"this_property": ["Our DFT code, r²SCAN+rVV10 single point with Bader charges (13 atoms, 120 k-points): 18 s on 16 vCPUs (Intel Xeon)."]}}